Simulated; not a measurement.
{"formula": "C7H3BaNO4", "space_group": "C2/c", "property": "orbital make-up of the electronic states", "method": {"name": "r²SCAN+rVV10, with Löwdin's projections of the states", "program": "our DFT code", "known_error": "In our tests on 61 crystals, our DFT code and VASP agreed within 0.05 eV on a centre and 1 point on a share nine times in ten, but another choice of orbitals often changes a share by 10 to 60% of itself, and typically moves a centre by 0.1 eV, or by 0.3 for an early metal's d and 0.7 for a metal's p."}, "notes": ["Our DFT code projects the states on free atoms' orbitals, made orthogonal by Löwdin's method, and our own script averages over energy, so counts and shares are approximate.", "A shell's centre is the mean energy of the middle 80% of its filled states, over all its element's atoms, and its marks are the means around their 10% and 90% points. Its count includes its share of the bonds, so a formally empty shell has one too.", "Energies are from the valence-band top, and states are counted down to −12 eV, or −17 for Ba 5p. A shell may have gaps between its marks, so its centre is a mean and needn't be a level. Weight in a distant band can pull a mark far out, and the centre too.", "The shares of the highest filled and the lowest empty state are means over any states that are degenerate with them. Those within 0.3 eV can differ, since a flatter band nearby can outweigh that state.", "The rest of the states lies in shells that aren't named, such as most elements' outer s, or in no orbital, as between the atoms. Most metals' empty p shells aren't projected on, so their neighbours' counts and shares take in part of that weight.", "The empty d shell of Ba is projected on for the shares, and not for the counts.", "The d shell of Ba is wide enough to take in part of the neighbours' states, so its weight in the filled states can be too high.", "These states are calculated without spin–orbit coupling, which would split Ba 5p.", "The remaining notes are on the crystal's structure and ground state.", "The gap in r²SCAN+rVV10 is typically 20 to 30% too narrow, by our tests."], "caution": "Some of these results are doubtful; see the notes after them.", "structure": {"cell": {"a": 11.668, "b": 7.127, "c": 17.417, "beta": 93.21}, "sites": [["Ba", "8f", 0.1671, 0.145, 0.1942], ["C", "8f", 0.0391, 0.2112, 0.9036], ["C", "8f", 0.053, 0.2872, 0.4592], ["C", "8f", 0.0683, 0.2954, 0.5969], ["C", "8f", 0.0968, 0.1764, 0.9742], ["C", "8f", 0.1059, 0.3181, 0.3828], ["C", "8f", 0.1139, 0.3362, 0.5268], ["C", "8f", 0.1356, 0.3398, 0.6707], ["O", "8f", 0.0589, 0.2362, 0.3249], ["O", "8f", 0.1284, 0.2273, 0.7261], ["O", "8f", 0.1931, 0.4204, 0.3825], ["O", "8f", 0.1977, 0.4848, 0.6726], ["N", "8f", 0.0522, 0.2098, 0.0416], ["H", "8f", 0.0771, 0.1765, 0.85], ["H", "8f", 0.1826, 0.1166, 0.9766], ["H", "8f", 0.1971, 0.4015, 0.5243]], "relaxed_in": "r²SCAN+rVV10", "starting_structure": "a measured one from the Crystallography Open Database"}, "values": {"filled_shells": {"Ba 5p": {"electrons_per_atom": 6.0, "centre_eV": -10.05, "lower_mark_eV": -10.4, "upper_mark_eV": -8.1}, "C 2p": {"electrons_per_atom": 2.5, "centre_eV": -4.86, "lower_mark_eV": -9.9, "upper_mark_eV": -0.8}, "O 2p": {"electrons_per_atom": 4.8, "centre_eV": -2.46, "lower_mark_eV": -6.3, "upper_mark_eV": -0.2}, "N 2p": {"electrons_per_atom": 3.6, "centre_eV": -3.33, "lower_mark_eV": -8.9, "upper_mark_eV": -0.6}, "H 1s": {"electrons_per_atom": 0.7, "centre_eV": -5.59, "lower_mark_eV": -10.0, "upper_mark_eV": -2.7}}, "shares_within_0.3_eV_of_the_valence_band_top_percent": {"O 2p": 72, "C 2p": 15, "N 2p": 6, "Ba 5d": 1, "the rest": 5}, "shares_within_0.3_eV_of_the_conduction_band_bottom_percent": {"C 2p": 59, "N 2p": 21, "O 2p": 14, "Ba 5d": 2, "the rest": 4}, "shares_of_the_highest_filled_state_percent": {"O 2p": 70, "C 2p": 22, "N 2p": 4, "Ba 5d": 1, "the rest": 4}, "shares_of_the_lowest_empty_state_percent": {"C 2p": 60, "N 2p": 19, "O 2p": 14, "Ba 5d": 3, "the rest": 4}}, "ground_state": {"method": "r²SCAN+rVV10", "program": "our DFT code", "energy_above_hull_meV_per_atom": 190, "magnetic_order": "none"}, "notes_on_the_results": {"notes": ["What a shell has below the lowest energy that is counted, as in the 2s bands of N, O and F, is left out, so its count can be short. That limit may run through a band here, so the marks and centres of H 1s may depend on it.", "The highest energy at which Ba 5p holds most of the states is −9.86 eV, and the next band begins 0.80 eV above that."]}, "run_times": {"this_property": ["Our DFT code, r²SCAN+rVV10 single point with density of states, 2 runs (64 atoms, 48 k-points, 324-point k-mesh for the density of states): 4.5 to 5.0 min each on 16 vCPUs (AMD EPYC).", "Of these, the runs added for the analysis of the shells (methods run: r²SCAN+rVV10) used 80 vCPU-minutes.", "Of these, the runs added for the analysis of the band edges (methods run: r²SCAN+rVV10) used 73 vCPU-minutes.", "A calculation may also rest on runs that weren't added for it."]}}